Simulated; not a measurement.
{"formula": "Fe2CrSi", "space_group": "Fm-3m", "property": "surface energy and band edges", "of": {"face": "(1 1 1)", "termination": "half a plane of Si, with Fe at 0.80 Å beneath it as cut"}, "method": {"name": "r²SCAN on a slab", "program": "dft"}, "notes": ["The cut leaves half of one plane on each side, and a face that ends in a whole plane can have very different values.", "The cut breaks 29.9 Fe–Si (2.41 Å), 22.4 Cr–Si (2.78 Å) and 15.0 Fe–Cr (2.41 Å) bonds per nm², besides 22.4 Fe–Fe (2.78 Å) contacts, for the two new faces together.", "The slab is bare and stoichiometric. A learned potential (PET-OMat) chose its cut and starting positions, from which r²SCAN relaxed it, with its middle held.", "The remaining notes are on the crystal's structure and ground state.", "r²SCAN puts the magnetic metals Cr, Fe and Co too low in energy beside many of their compounds, so one that has been made can seem unstable, most of all where that element is among its competing phases.", "In an intermetallic compound, boride, carbide or silicide of a transition metal, the gap in r²SCAN can be too wide as well as too narrow.", "r²SCAN can choose the wrong magnetic order, or give one to a crystal that really has none."], "caution": "Some of these results are doubtful; see the notes after them.", "values": {"surface_energy_J_per_m2": null, "ionisation_energy_eV": null, "electron_affinity_eV": null}, "structure": {"cell": {"a": 5.558}, "sites": [["Fe", "8c", 0.25, 0.25, 0.25], ["Cr", "4a", 0, 0, 0], ["Si", "4b", 0.5, 0.5, 0.5]], "relaxed_in": "r²SCAN", "starting_structure": "a calculated one from the Materials Cloud three-dimensional crystals database, as copied in the data set Massive Atomic Diversity", "slab": {"atoms": 96, "thickness_A": 19.3, "surface_cell": {"a": 3.93, "b": 13.61, "gamma": 90.0}}}, "ground_state": {"method": "r²SCAN", "program": "dft", "energy_above_hull_meV_per_atom": 123, "magnetic_order": "antiferromagnetic"}, "notes_on_the_results": {"notes": ["Those differ slightly, which adds to the error of any difference between the runs, and can by itself fail a check.", "The slab, or the cell that it's set against, may not have kept the crystal's state of spins and orbitals. So its figures are unreliable, and none is given as a value."], "on_the_method": {"known_error": "None applies, since it gives no value."}}, "run_times": {"this_property": ["The learned potential PET-OMat, first guess at the structure, which DFT may not use (8 atoms): 7 s on 4 vCPUs (AMD EPYC).", "The learned potential PET-OMat, screening and relaxations of candidate slabs, 3 runs (at most 96 atoms): from 32 s (1 face) to 75 s (7 faces) on 16 vCPUs, summing to 2.6 min.", "r²SCAN relaxation in a fixed cell, 15 runs (spin-polarised, cell with vacuum): from 43 s (24 atoms, 100 k-points, 4 steps) to 25 min (96 atoms, 30 k-points, 8 steps) on 16 vCPUs (AMD EPYC), summing to 78 min.", "r²SCAN single point, 22 runs (spin-polarised): from 19 s (8 atoms, 2,352 k-points) to 19 min (96 atoms, 56 k-points, cell with vacuum) on 16 vCPUs, summing to 93 min.", "r²SCAN single point, 4 runs (spin-polarised): from 15 s (8 atoms, 448 k-points) to 71 s (24 atoms, 24 k-points, cell with vacuum) on 4 vCPUs (AMD EPYC), summing to 3.0 min.", "HSE06 single point with band energies (8 atoms, 72 k-points, bands at 5 k-points, spin-polarised): 15 s on 16 vCPUs (AMD EPYC).", "r²SCAN single point with band energies, 2 runs (8 atoms, bands at 1 k-point, spin-polarised): 7 s (72 k-points) and 10 s (216 k-points) on 4 vCPUs (AMD EPYC).", "HSE06 single point, 4 runs (spin-polarised, cell with vacuum): from 8.5 min (32 atoms, 18 k-points) to 19 min (24 atoms, 36 k-points) on 16 vCPUs (AMD EPYC), summing to 50 min.", "HSE06 single point (64 atoms, 12 k-points, spin-polarised, cell with vacuum): 16 min on 32 vCPUs (AMD EPYC).", "r²SCAN single point (32 atoms, 64 k-points, spin-polarised, cell with vacuum): 25 min on 16 vCPUs (AMD EPYC).", "Together these used 75 vCPU-hours.", "These runs were for 5 cuts of its faces together."]}}